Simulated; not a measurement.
{"formula": "HfTi2Ni4Sb4", "space_group": "I-42m", "property": "surface energy and band edges", "of": {"face": "(0 0 1)", "terminations": ["half a plane of Ni, with Sb at 1.23 Å beneath it as cut", "half a plane of Ni, with HfSb2 at 1.55 Å beneath it as cut"]}, "method": {"name": "r²SCAN on a slab, with HSE06 for the band edges that are marked so", "program": "dft", "known_error": "In our tests on ten faces, ionisation energies were on average 0.4 eV off in HSE06 and 0.8 in r²SCAN, and up to 1.1 and 1.7 too low (MgO), and seven faces' affinities 0.3 and 0.4 eV off on average, and up to 0.9 and 1.2; the surface energy is untested."}, "notes": ["The slab has no spin, so any moment that Ni would take up at the face is left out.", "The band edges given are the crystal's own.", "The surface stress is rough: in our test on one face of a metal, it went from 0.8 to 1.9 N/m with the mesh and the thickness.", "The cut leaves half of one plane on each side, and a face that ends in a whole plane can have very different values.", "The slab's two sides differ, so its energy and stress are their means, and any pair of numbers is in the order of the terminations.", "The slab is bare and stoichiometric. A learned potential (PET-OMat) chose its cut and starting positions, from which r²SCAN relaxed it, with its middle held. A reconstruction may have been missed.", "The values leave out spin–orbit coupling."], "caution": "Some of these results are doubtful; see the notes after them.", "structure": {"cell": {"a": 5.94, "c": 11.722}, "sites": [["Hf", "2a", 0, 0, 0], ["Ti", "4d", 0, 0.5, 0.25], ["Ni", "8i", 0.2403, 0.2403, 0.1323], ["Sb", "4c", 0, 0.5, 0], ["Sb", "4e", 0, 0, 0.263]], "relaxed_in": "r²SCAN", "starting_structure": "a calculated one from the Open Quantum Materials Database", "slab": {"atoms": 33, "thickness_A": 17.6, "surface_cell": {"a": 5.94, "b": 5.94, "gamma": 90.0}}}, "values": {"mean_surface_energy_J_per_m2": 1.72, "ionisation_energy_eV": [4.51, 4.63], "electron_affinity_eV": [3.72, 3.83], "ionisation_energy_hse06_eV": [4.54, 4.78], "electron_affinity_hse06_eV": [3.64, 3.88], "work_function_eV": [4.01, 4.13], "mean_tensile_surface_stress_averaged_over_directions_N_per_m": 0.9, "outer_atoms_move_out_from_slab_middle_A": [{"Ni": -0.26}, {"Ni": -0.55}]}, "ground_state": {"method": "r²SCAN", "program": "dft", "energy_above_hull_meV_per_atom": 6, "magnetic_order": "none"}, "notes_on_the_results": {"notes": ["The slab has no gap, because its faces have states of their own or charge passes between them. Moments or a larger reconstruction could open a gap and lower the energy.", "HSE06 was run on a mesh that is coarse for a slab with no gap, so its band edges are less sure.", "The cut breaks 11.3 Ni–Sb (2.50 to 2.61 Å), 5.7 Ti–Ni (2.51 Å), 5.7 Ti–Sb (2.93 Å), 2.8 Hf–Ni (2.55 Å) and 2.8 Hf–Sb (3.08 Å) bonds per nm², for the two new faces together.", "Another cut of this face gives 1.74 J/m², as the mean of its two sides.", "The remaining notes are on the crystal's structure and ground state.", "Without spin–orbit coupling, a narrow gap in r²SCAN of a compound of Sb, Te, Hg or Tl can be too wide as well as too narrow."]}, "run_times": {"this_property": ["The learned potential PET-OMat, first guess at the structure, which DFT may not use (11 atoms): 9 s on 4 vCPUs (Intel Xeon).", "The learned potential PET-OMat, screening and relaxations of candidate slabs, 3 runs (at most 128 atoms): from 51 s (1 face) to 4.1 min (12 faces) on 16 vCPUs, summing to 5.8 min.", "r²SCAN single point, 28 runs: from 20 s (33 atoms, 25 k-points, cell with vacuum) to 4.9 min (66 atoms, 50 k-points, cell with vacuum) on 16 vCPUs, summing to 41 min.", "r²SCAN single point, 7 runs: from 31 s (11 atoms, 128 k-points) to 71 s (11 atoms, 140 k-points) on 4 vCPUs (Intel Xeon), summing to 6.0 min.", "r²SCAN relaxation in a fixed cell, 17 runs (cell with vacuum): from 14 s (22 atoms, 16 k-points, 5 steps) to 3.5 min (55 atoms, 25 k-points, 4 steps) on 16 vCPUs, summing to 25 min.", "HSE06 single point with band energies (11 atoms, 75 k-points, bands at 6 k-points): 30 s on 16 vCPUs (AMD EPYC).", "r²SCAN single point with band energies, 2 runs (11 atoms, bands at 1 k-point): 18 s (75 k-points) and 23 s (5×5×5 k-mesh) on 4 vCPUs (Intel Xeon).", "r²SCAN single point with band energies, 2 runs (66 atoms, cell with vacuum): 2.6 min (12 k-points, bands at 17 k-points) and 6.8 min (50 k-points, bands at 18 k-points) on 16 vCPUs.", "HSE06 single point, 6 runs (cell with vacuum): from 71 s (22 atoms, 16 k-points) to 11 min (44 atoms, 6 k-points) on 16 vCPUs, summing to 26 min.", "Together these used 29 vCPU-hours.", "These runs were for 6 cuts of its faces together."]}}